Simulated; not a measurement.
{"formula": "SrGa12O19", "space_group": "P6_3/mmc", "property": "relaxed structure and formation energy", "method": {"name": "r²SCAN", "program": "dft", "known_error": "On oxides and halides in our tests, it missed measured formation enthalpies by 0.07 eV per atom and volumes by 1% on average. Its competing phases and elements may have used one too. Put on one zero, their energies agreed within 0.13 meV per atom in nine of ten, but about one magnetic run in fifty ended in another state."}, "notes": ["A learned potential took the relaxation's first steps, and DFT finished it. No distortion of lower symmetry was looked for, except any that an order of spins or orbitals brings, so the crystal may be unstable against one.", "The hull is built from a list of measured and predicted phases of these elements, in the same method. Most of those were relaxed by a learned potential and then loosely by DFT, which in a few left the potential's cell as it was.", "A label such as Ga1 counts that element's sites, in the structure's order.", "The formation energy is relative to fcc Sr (ferromagnetic in r²SCAN, unlike the real metal; the moments lower that metal by about 8 meV per Sr atom), α-Ga and O₂ molecules.", "The gap in r²SCAN is typically 20 to 30% too narrow, by our tests."], "structure": {"cell": {"a": 5.799, "c": 22.778}, "sites": [["Sr", "2c", "1/3", "2/3", 0.25], ["Ga", "2a", 0, 0, 0], ["Ga", "2b", 0, 0, 0.25], ["Ga", "4f", "1/3", "2/3", 0.5273], ["Ga", "4f", "1/3", "2/3", 0.69], ["Ga", "12k", 0.1681, 0.3362, 0.1095], ["O", "4e", 0, 0, 0.1501], ["O", "4f", "1/3", "2/3", 0.0553], ["O", "6h", 0.8177, 0.6354, 0.25], ["O", "12k", 0.1554, 0.3108, 0.5526], ["O", "12k", 0.4955, 0.991, 0.1502]], "relaxed_in": "r²SCAN", "before_relaxation": {"source": "a calculated one from the Materials Cloud three-dimensional crystals database, as copied in the data set Massive Atomic Diversity", "space_group": "P6_3/mmc", "cell": {"a": 5.81, "c": 22.758}, "sites": [["Sr", "2c", "1/3", "2/3", 0.25], ["Ga", "2a", 0, 0, 0], ["Ga", "2b", 0, 0, 0.25], ["Ga", "4f", "1/3", "2/3", 0.5274], ["Ga", "4f", "1/3", "2/3", 0.69], ["Ga", "12k", 0.1681, 0.3362, 0.1098], ["O", "4e", 0, 0, 0.1509], ["O", "4f", "1/3", "2/3", 0.0554], ["O", "6h", 0.8173, 0.6346, 0.25], ["O", "12k", 0.1553, 0.3106, 0.5529], ["O", "12k", 0.4948, 0.9896, 0.1509]]}}, "values": {"formation_energy_eV_per_atom": -2.172, "energy_above_hull_meV_per_atom": 0, "cohesive_energy_eV_per_atom": 4.98, "band_gap_eV": 2.9, "gap_is_direct": true, "least_direct_gap_eV": 2.9, "density_g_per_cm3": 6.15, "volume_Å3_per_atom": 10.36, "magnetic_order": "none", "dimensions_of_bonding": 3, "is_polar": false, "nearest_neighbours_Å": {"Ga–O": 1.83, "Sr–O": 2.8}, "neighbours": {"Sr": "12 O (6 at 2.80 and 6 at 2.90 Å) [SrO₁₂ anticuboctahedron]", "Ga1 and Ga5": "6 O at 1.89 to 2.08 Å [GaO₆ octahedron, uneven bonds, angles 81 to 99°]", "Ga2": "5 O (3 at 1.83 and 2 at 2.27 Å) [GaO₃ trigonal plane]", "Ga3": "4 O at 1.88 Å [GaO₄ tetrahedron]", "Ga4": "6 O (3 at 1.94 and 3 at 2.04 Å) [GaO₆ octahedron, angles 80 to 100°]", "O1": "4 Ga (3 at 1.93 and 1 at 2.27 Å)", "O2 and O4": "4 Ga at 1.88 to 2.08 Å", "O3": "3 Ga (1 at 1.83 and 2 at 2.04 Å) and 2 Sr at 2.90 Å", "O5": "3 Ga (2 at 1.89 and 1 at 1.94 Å) and 1 Sr at 2.80 Å"}, "shortest_distances_of_other_pairs_Å": {"Ga–Ga": 2.73, "Sr–Ga": 3.35}, "lowest_mixture_of_other_formulas": [{"formula": "Ga2O3", "space_group": "C2/m", "share_of_atoms": 0.781, "formation_energy_eV_per_atom": -2.087, "structure_is_from": "the Materials Project"}, {"formula": "SrGa2O4", "space_group": "P2_1/c", "share_of_atoms": 0.219, "formation_energy_eV_per_atom": -2.46, "structure_is_from": "the Materials Project"}], "energy_above_that_mixture_meV_per_atom": -3}, "notes_on_the_results": {"notes": ["Through its 12 O, Sr shares faces with 6 Ga, edges with 9 Ga, and corners with 6 Sr. Through its 4 to 6 O, each Ga shares faces with 0 to 3 Sr and 0 to 1 Ga, edges with 0 to 3 Sr and 0 to 6 Ga, and corners with 6 to 12 Ga (Ga–O–Ga 119 to 138°).", "Another structure of this formula, one from the Materials Project in space group P6_3mc, is level with the crystal, and has nearly the same volume.", "No moments survive from a start with parallel spins.", "The band gap is direct, at Γ."]}, "run_times": {"relaxation_and_ground_state": ["The learned potential PET-MAD, first guess at the structure, which DFT may not use (64 atoms): 18 s on 4 vCPUs (AMD EPYC).", "r²SCAN single point, 2 runs (64 atoms): 14 s (16 k-points, spin-polarised) and 17 s (98 k-points) on 16 vCPUs (AMD EPYC).", "r²SCAN relaxation (64 atoms, 16 k-points, 5 steps): 15 s on 16 vCPUs (AMD EPYC).", "r²SCAN single point with band energies, 2 runs (64 atoms, 16 k-points): 10 s (bands at 3 k-points) and 26 s (bands at 26 k-points) on 16 vCPUs (AMD EPYC).", "Together these used 23 vCPU-minutes."]}}